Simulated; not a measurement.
{"formula": "Zn3In2Te6", "space_group": "R3", "property": "refractive index and optical absorption", "method": {"name": "r²SCAN+rVV10 by independent particles, moved to HSE06's gap, without excitons, local fields, phonons or spin–orbit coupling", "program": "dft", "known_error": "In our tests on 54 crystals with direct gaps over 1.2 eV, it missed the refractive index measured below the gap by 3% on average, while Abbe numbers were about a quarter too high, and absorption near the edge was often only half the measured."}, "notes": ["The onsets share the error of HSE06's gap. In our tests on 150 semiconductors to which it gave 1 to 4 eV, HSE06 missed the measured gap by 0.3 eV on average, and was up to about 1 eV too narrow in ionic ones.", "The remaining notes are on the crystal's structure and ground state.", "The gap in r²SCAN+rVV10 is typically 20 to 30% too narrow, by our tests.", "With spin–orbit coupling a gap in r²SCAN+rVV10 is usually too narrow, so it needn't be nearer the real one than the gap without."], "caution": "Some of these results are doubtful; see the notes after them.", "values": {"refractive_index_at_long_wavelengths": 2.87, "electronic_permittivity": 8.26, "refractive_index_at_589_nm": 3.26, "refractive_index_at_589_nm_by_polarisation": {"across c": 3.27, "along c": 3.23}, "birefringence_at_long_wavelengths": 0.021, "birefringence_at_589_nm": 0.038, "abbe_number": null, "onset_of_direct_absorption_at_1_per_μm_eV": 1.61, "onset_above_band_gap_eV": 0.05, "onset_of_direct_absorption_at_10_per_μm_eV": 2.6, "direct_absorption_at_589_nm_per_μm": 2.9, "efficiency_of_an_ideal_solar_cell_0.5_μm_thick_by_direct_absorption_percent": 28.1}, "structure": {"cell": {"a": 7.488, "c": 21.419}, "sites": [["Zn", "9b", 0.0026, 0.3141, 0], ["In", "3a", 0, 0, 0.1635], ["In", "3a", 0, 0, 0.4965], ["Te", "3a", 0, 0, 0.2959], ["Te", "3a", 0, 0, 0.6279], ["Te", "3a", 0, 0, 0.949], ["Te", "9b", 0.0006, 0.296, 0.7892]], "relaxed_in": "r²SCAN+rVV10", "starting_structure": "a calculated one, made by putting other elements into a structure from the Materials Project or the Crystallography Open Database and relaxing it with the learned potential PET-OMat"}, "ground_state": {"method": "r²SCAN+rVV10", "program": "dft", "energy_above_hull_meV_per_atom": 19, "magnetic_order": "none"}, "notes_on_the_results": {"notes": ["Every transition is moved up by 0.35 eV, which makes the least direct gap 1.56 eV, as in HSE06. That is also its band gap.", "The transition across r²SCAN+rVV10's least direct gap, at Γ, is allowed: its Kane energy 2|p|²/m is 6.05 eV, as a mean over polarisations (6.4 across c and 5.4 along c). That is summed over the 3 transitions within about 0.03 eV of the lowest.", "The polarisations' onsets lie close together: their spread, from where one reaches 1 per μm to where all do, is 0.02 eV.", "Up to 9 eV, the mean ε₂, smoothed, has a peak of 14 at 4.3 eV.", "Light of 589 nm lies above the direct gap, so the index there is the real part of a complex one, which we haven't tested and which can change fast with the wavelength. The mean index rises by 0.3269 from 656 to 486 nm, for an Abbe number of 6.9, which doesn't count, since the crystal absorbs at or near those wavelengths.", "Sunlight (AM1.5G) offers 26.8 mA/cm² above the band gap of 1.56 eV, of which a film 500 nm thick on a mirror, with no reflection at its front, absorbs 24.2. With only the radiative loss of a perfect absorber with that gap, a film's efficiency would be 28.1%.", "Spin–orbit coupling, which is left out, narrows the least direct gap by 0.31 eV, and may move the onsets by as much. The absorption at 589 nm could then be much stronger. A solar cell's efficiency could be far from this one."]}, "run_times": {"this_property": ["HSE06 single point with band energies (11 atoms, 4×4×4 k-mesh, bands at 1 k-point): 59 s on 16 vCPUs (AMD EPYC).", "r²SCAN+rVV10 single point with independent-particle optics, 2 runs (11 atoms, 4×4×4 k-mesh): 72 s (1 k-point for the optics, 19 empty bands) and 27 min (61 empty bands) on 4 vCPUs (AMD EPYC).", "Together these used 2.2 vCPU-hours."]}}